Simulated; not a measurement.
{"subject": "Diffusion of one Al adatom at a close-packed step of fcc Co(100)", "series": ["Adatoms at a close-packed step of fcc Co(100), in which the adatom changes", "Al adatoms at a close-packed step of metals' fcc (100) faces, in which the substrate's metal changes"], "substrate": "The cell has Co₈₀ and one adatom, in 10.06 × 11.52 Å at 84°, and is 23.1 Å high. It was cut from the fcc crystal (a = 3.557 Å in RPBE), with close-packed rows along x, and its lowest 40 atoms are held. The slab is the vicinal (9 1 1) face, whose straight steps have no kinks and lie only four or five rows apart. In RPBE the slab's moments of over 0.3 μB are all parallel. The clean slab was relaxed in each semilocal method, also from one random shake, which found nothing lower by over 0.02 eV. No other reconstruction was tried, whatever the real face does.", "method": {"RPBE": "Plane-wave PAW in the DFT code, with a cutoff of 420 eV (the middle of a smooth one), 3 × 3 k-points centred on Γ, Gaussian smearing of 0.15 eV extrapolated to zero, and a dipole correction. Spin is collinear, with a free moment. Each site and saddle is converged to 0.03 eV/Å on DFT's own forces, and each saddle's DFT curvature along its path is negative or nearly zero, unless a doubt says otherwise. Forces had an SCF tolerance of 1e-6 eV an atom, which is looser than the default. Each energy had the default, and the program's search for lower electronic states. In a magnetic slab that search keeps the order of the slab's moments.", "r²SCAN+rVV10": "Converged in the same way at its own lattice constant (-1.5%), with a cutoff of 510 eV. Its points began at RPBE's, and it had no search of its own for other sites or paths.", "search": "The learned potential PET-OMat-S v1.0.0, corrected to this case's 30 RPBE points, proposed the structures. From 19 unlike places it found 4 sites and traced 6 paths between sites, and 1 exchange with one surface atom, of which DFT followed the lowest if it came within about 0.6 eV of the hops. Every energy here is DFT's, but which sites a saddle joins, and the stability of each point in other directions, rest on that corrected potential.", "left_out": "The energies have no zero-point or thermal part, and no spin–orbit coupling. The cell is neutral, and the surface has no defects but those named."}, "known_errors": ["Against 5 measured barriers along steps, r²SCAN+rVV10's median error is 35% (0.27 eV), and against 10 measured Ehrlich–Schwoebel barriers it is 0.15 eV (120% of their mean size), with 0.68 eV the worst. PBEsol's are 39% and 136%, and RPBE's 30% and 98%. Always guessing the median measured value would err by 18% and 0.05 eV (44%), so both miss our marks. It was noticed afterwards that one measured descent probably counts from a trap at the step's brink. Counted so, r²SCAN+rVV10's median error falls to 0.10 eV (85%), which still misses. Real steps have kinks, at which descent can be easier. On flat faces, mostly of metals, r²SCAN+rVV10's barriers have a median error of 26% against 87 measurements, which misses our mark of 20%.", "Against 26 measured adsorption energies of metal atoms, nearly all on metals, r²SCAN+rVV10's median error is 26% (0.53 eV; always guessing the measured median gives 15%), and it binds too strongly in 21. That misses our mark of 10%.", "A harder search from other starts, begun on another potential, was made for 7 random cases of this sort (1 slower one had not ended, and may do worse). It changed none of 27 barriers by over 0.03 eV, and 1 more had a value in only one of the searches. Rearranged structures are only met by chance, and it met one over 0.1 eV below the usual search's lowest in none of those cases.", "In 4 random cases at steps, one more layer with a finer k-mesh and more vacuum changed barriers by a mean of 0.02 eV (4% of their mean size) and at most 0.05 eV, and adsorption energies by a mean of 0.01 eV (1% or less of their mean size) and at most 0.01 eV. It changed one case's Ehrlich–Schwoebel barriers by more, from +0.09 to -0.06 eV by a hop, and from -0.07 to -0.16 by exchange. Wider terraces weren't tried. "], "meanings": "An adsorption energy is from the clean slab and the free atom, and is negative where the atom binds. The terrace's hop runs along the step, between the first and second rows behind the edge's own. A barrier for descending counts from the lowest site at the brink, or from the terrace's if the brink has none. An Ehrlich–Schwoebel barrier is the descent's saddle less that of the terrace's hop. In an exchange the adatom takes the place of an atom of the edge, and pushes it out to the step's foot. Exchange on the terrace and along the foot isn't covered, though on some (100) faces it is the terrace's easier move.", "doubts": ["Some of these results are doubtful; see the notes after them."], "energies_eV": {"barrier for hopping on the terrace": {"RPBE": 0.472, "r²SCAN+rVV10": 0.505}, "barrier for hopping along the step's foot": {"RPBE": 0.32, "r²SCAN+rVV10": 0.349}, "barrier for descending by a hop": {"RPBE": 0.724, "r²SCAN+rVV10": 0.649}, "Ehrlich–Schwoebel barrier, by a hop": {"RPBE": 0.328, "r²SCAN+rVV10": 0.252}, "barrier for descending by exchange": {"RPBE": 0.635, "r²SCAN+rVV10": 0.658}, "Ehrlich–Schwoebel barrier, by exchange": {"RPBE": 0.239, "r²SCAN+rVV10": 0.261}, "energy at the step's foot, from the terrace": {"RPBE": -0.491, "r²SCAN+rVV10": -0.743}, "adsorption energy at the step's foot": {"RPBE": -4.007, "r²SCAN+rVV10": -4.684}}, "rates_per_second": {"about": "At 25, 100, 250 and 400 °C, for crossing one copy of that saddle from the site that its barrier counts from, by transition-state theory with no tunnelling or recrossing. Every method takes RPBE's prefactors, which treat the adatom alone, on a held slab, as a quantum harmonic oscillator. The prefactors haven't been checked against measurements, and an error of 0.1 eV in a barrier changes a rate 49-fold at 25 °C and 5.6-fold at 400 °C.", "hopping on the terrace": {"prefactor": "5.5e12, 5.4e12, 5.4e12, 5.4e12 (from vibrations of 5.2, 5.2 and 7.5 THz at the site, and 4.7 and 8.0 THz across the saddle)", "RPBE": "5.7e4, 2.3e6, 1.5e8, 1.6e9", "r²SCAN+rVV10": "1.6e4, 8.2e5, 7.3e7, 8.9e8"}, "hopping along the step's foot": {"prefactor": "4.8e12, 4.8e12, 4.7e12, 4.7e12 (from vibrations of 4.5, 6.6 and 7.5 THz at the site, and 6.1 and 7.8 THz across the saddle)", "RPBE": "1.9e7, 2.3e8, 3.9e9, 1.9e10", "r²SCAN+rVV10": "6.1e6, 9.2e7, 2.1e9, 1.1e10"}, "descending by a hop": {"prefactor": "6.2e12, 6.1e12, 6.1e12, 6.0e12 (from vibrations of 4.9, 5.2 and 7.5 THz at the site, and 4.2 and 7.6 THz across the saddle)", "RPBE": "3.6e0, 1.0e3, 6.4e5, 2.3e7", "r²SCAN+rVV10": "6.6e1, 1.1e4, 3.4e6, 8.3e7"}, "descending by exchange": {"prefactor": "5.5e12, 5.4e12, 5.4e12, 5.4e12 (assumed to be that for hopping on the terrace, so these rates may be tenfold off or more)", "RPBE": "1.0e2, 1.4e4, 4.1e6, 9.4e7", "r²SCAN+rVV10": "4.1e1, 7.0e3, 2.5e6, 6.3e7"}}, "sites_and_saddles_in_RPBE": {"terrace site": {"nearest_neighbours_A": "4 Co at 2.46", "distance_beyond_the_edge's_row_A": -3.72, "height_over_the_edge's_row_A": 1.74, "most_displaced_atom_of_the_slab": "Co, by 0.04 Å", "adatom's_Bader_charge_e": 0.84, "adatom's_Hirshfeld_moment_muB_along_the_top_layer's": -0.1, "change_in_the_work_function_eV": -0.05, "atoms_around_the_adatom_A": "Al 0.00 0.00 0.00; Co -1.28 1.51 -1.46; Co -1.28 -1.02 -1.84; Co 1.29 1.51 -1.46; Co 1.27 -1.02 -1.85; Co 0.00 0.51 -3.37"}, "saddle on the terrace": {"energy_over_the_terrace_site_eV": 0.472, "nearest_neighbours_A": "2 Co at 2.35", "distance_beyond_the_edge's_row_A": -3.72, "height_over_the_edge's_row_A": 1.97, "most_displaced_atom_of_the_slab": "Co, by 0.06 Å", "adatom's_Bader_charge_e": 0.75, "adatom's_Hirshfeld_moment_muB_along_the_top_layer's": -0.03, "change_in_the_work_function_eV": -0.1, "adatom's_rough_share_of_the_motion_along_the_path": 0.96, "atoms_around_the_adatom_A": "Al 0.00 0.00 0.00; Co 0.00 -0.99 -2.13; Co 0.00 1.57 -1.75; Co 2.48 1.51 -1.69; Co -2.48 1.52 -1.69; Co 2.48 -0.96 -2.07; Co -2.48 -0.96 -2.06; Co 1.26 0.55 -3.62; Co -1.27 0.55 -3.62"}, "site at the brink": {"energy_over_the_terrace_site_eV": 0.076, "nearest_neighbours_A": "2 Co at 2.45, 2 Co at 2.48", "distance_beyond_the_edge's_row_A": -1.24, "height_over_the_edge's_row_A": 1.72, "most_displaced_atom_of_the_slab": "Co, by 0.04 Å", "adatom's_Bader_charge_e": 0.83, "adatom's_Hirshfeld_moment_muB_along_the_top_layer's": -0.11, "change_in_the_work_function_eV": -0.01, "atoms_around_the_adatom_A": "Al 0.00 0.00 0.00; Co -1.29 -0.97 -1.84; Co 1.29 -0.98 -1.84; Co 1.27 1.51 -1.50; Co -1.27 1.51 -1.50; Co 0.00 0.55 -3.34"}, "saddle of the descent by a hop": {"energy_over_the_terrace_site_eV": 0.8, "nearest_neighbours_A": "2 Co at 2.38", "distance_beyond_the_edge's_row_A": 0.89, "height_over_the_edge's_row_A": 1.77, "most_displaced_atom_of_the_slab": "Co, by 0.05 Å", "adatom's_Bader_charge_e": 0.71, "adatom's_Hirshfeld_moment_muB_along_the_top_layer's": -0.09, "change_in_the_work_function_eV": -0.07, "adatom's_rough_share_of_the_motion_along_the_path": 0.95, "atoms_around_the_adatom_A": "Al 0.00 0.00 0.00; Co -1.28 -0.60 -1.91; Co 1.28 -0.60 -1.91; Co 0.00 0.98 -3.27; Co -1.26 -3.03 -2.23; Co 1.26 -3.04 -2.23; Co 0.00 -1.56 -3.75"}, "saddle of the descent by exchange": {"energy_over_the_terrace_site_eV": 0.711, "nearest_neighbours_A": "2 Co at 2.33, 2 Co at 2.56", "distance_beyond_the_edge's_row_A": -1.19, "height_over_the_edge's_row_A": 1.22, "most_displaced_atom_of_the_slab": "Co, by 0.70 Å", "adatom's_Bader_charge_e": 1.06, "adatom's_Hirshfeld_moment_muB_along_the_top_layer's": -0.14, "change_in_the_work_function_eV": 0.01, "adatom's_rough_share_of_the_motion_along_the_path": 0.48, "atoms_around_the_adatom_A": "Al 0.00 0.00 0.00; Co -0.69 -1.78 -1.33; Co -0.62 2.05 -0.90; Co 1.89 -1.08 -1.33; Co 1.89 1.42 -0.99; Co 0.60 0.37 -2.74; Co -1.79 0.43 -2.73; Co -3.07 -1.04 -1.34; Co -3.05 1.43 -1.00; Co 0.72 2.84 -2.59; Co 0.66 -2.09 -3.29"}, "site at the step's foot": {"energy_over_the_terrace_site_eV": -0.491, "nearest_neighbours_A": "2 Co at 2.47, 1 Co at 2.49, 2 Co at 2.53", "distance_beyond_the_edge's_row_A": 2.5, "height_over_the_edge's_row_A": 0.04, "most_displaced_atom_of_the_slab": "Co, by 0.06 Å", "adatom's_Bader_charge_e": 0.97, "adatom's_Hirshfeld_moment_muB_along_the_top_layer's": -0.11, "change_in_the_work_function_eV": -0.03, "atoms_around_the_adatom_A": "Al 0.00 0.00 0.00; Co -1.30 -0.93 -1.89; Co 1.30 -0.93 -1.88; Co 0.00 -2.46 -0.41; Co -1.25 1.59 -1.51; Co 1.26 1.58 -1.52; Co 0.00 0.60 -3.43; Co -2.50 -2.45 -0.42; Co 2.51 -2.46 -0.42"}, "saddle along the step's foot": {"energy_over_the_terrace_site_eV": -0.171, "nearest_neighbours_A": "1 Co at 2.37, 1 Co at 2.44, 1 Co at 2.62, 1 Co at 2.63", "distance_beyond_the_edge's_row_A": 2.36, "height_over_the_edge's_row_A": 0.26, "most_displaced_atom_of_the_slab": "Co, by 0.19 Å", "adatom's_Bader_charge_e": 0.85, "adatom's_Hirshfeld_moment_muB_along_the_top_layer's": -0.13, "change_in_the_work_function_eV": 0.0, "adatom's_rough_share_of_the_motion_along_the_path": 0.96, "atoms_around_the_adatom_A": "Al 0.00 0.00 0.00; Co 0.00 -0.79 -2.23; Co -0.01 1.73 -1.72; Co 1.23 -2.24 -0.60; Co -1.23 -2.25 -0.60; Co 2.50 -0.72 -2.02; Co -2.50 -0.72 -2.02; Co 2.49 1.75 -1.71; Co -2.50 1.74 -1.72; Co 1.26 0.78 -3.64; Co -1.27 0.78 -3.64; Co -0.01 -3.24 -2.46"}}, "clean_surface": {"work_function_eV": {"RPBE": 4.29, "r²SCAN+rVV10": 4.43}, "largest_Hirshfeld_moment_of_an_atom_muB": {"RPBE": 1.94, "r²SCAN+rVV10": 1.98}}, "free_atom": {"moment_muB": {"RPBE": 1.0, "r²SCAN+rVV10": 1.0}}, "notes_on_the_results": {"doubts": ["For the saddle on the terrace, the program warned in r²SCAN+rVV10 that it couldn't confirm the electronic state as the lowest."]}, "run_times": ["r²SCAN+rVV10 relaxation of a bulk metal in the DFT code (1 atoms): 13 s on 8 vCPUs (AMD EPYC).", "r²SCAN+rVV10 relaxation of a clean slab (80 atoms): 1,008 s on 16 vCPUs (AMD EPYC).", "RPBE relaxation of a bulk metal in the DFT code (1 atoms): 6 s on 8 vCPUs (AMD EPYC).", "RPBE relaxation of a clean slab, 2 runs (80 atoms): 89 to 420 s each on 16 vCPUs (AMD EPYC, Intel Xeon).", "search for sites and paths on the learned potential PET-OMat-S v1.0.0 (81 atoms): 181 s on 8 vCPUs (AMD EPYC).", "RPBE single points that steer the search in the DFT code, 5 runs (81 atoms): 14 to 16 s each on one H100.", "search for sites and paths on the learned potential PET-OMat-S v1.0.0, corrected to the DFT points so far, 2 runs (81 atoms): 161 to 263 s each on 8 vCPUs (AMD EPYC, Intel Xeon).", "RPBE points that settle a minimum, and its search for lower states, in the DFT code, 3 runs (81 atoms): 30 to 33 s each on one H100.", "RPBE points that settle a saddle, and its search for lower states, in the DFT code, 4 runs (81 atoms): 32 to 36 s each on one H100.", "RPBE single point of a clean slab, with the search for lower states, in the DFT code (80 atoms): 527 s on 16 vCPUs (Intel Xeon).", "RPBE states of a free atom in the DFT code (1 atoms): 41 s on 8 vCPUs (AMD EPYC).", "RPBE single points for the adatom's vibrations in the DFT code, 6 runs (81 atoms): 27 to 31 s each on one H100.", "r²SCAN+rVV10 single point of a clean slab, with the search for lower states, in the DFT code (80 atoms): 1,203 s on 16 vCPUs (AMD EPYC 9755).", "r²SCAN+rVV10 states of a free atom in the DFT code (1 atoms): 249 s on 8 vCPUs (AMD EPYC).", "r²SCAN+rVV10 points that settle a minimum, and its search for lower states, in the DFT code, 3 runs (81 atoms): 53 to 57 s each on one H100.", "r²SCAN+rVV10 points that settle a saddle, and its search for lower states, in the DFT code, 4 runs (81 atoms): 57 to 95 s each on one H100."]}